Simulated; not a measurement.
{"formula": "Hf3CoB7", "space_group": "Cmcm", "property": "optical response and colour of a metal", "method": {"name": "r²SCAN", "program": "dft", "known_error": "In our tests on 21 metals, its reflectance near 633 nm missed the measured one by 4 percentage points in the median, but by 19 to 28 in copper, TiN and AuAl₂, and in an earlier test by 38 in VN."}, "notes": ["The spectrum is that of independent particles, without local fields or spin–orbit coupling. The free electrons' damping isn't calculated, but taken as 0.1 eV. The transitions between bands are smeared by 0.1 eV, and their lifetimes, which would smooth peaks and dips, are left out.", "A reflectance is a flat surface's at normal incidence, and the colour is that of its mirror reflection in daylight. They and ε are means over polarisations. The film is free-standing and has that mean ε, and the sunlight is AM1.5G. The sphere is far smaller than the wavelength, and a value for a range is a mean over photon energy.", "The lowest plasmon is taken as the first energy at which ε₁ rises through zero with an ε₂ under 2, or under 5 if that zero is sharp. The strongest peak of energy loss can lie far higher. Over 8 eV ε₁ often grazes zero, so the plasmon can be many eV wide, and another zero could have counted. Its energy hasn't been tested against measurement.", "The remaining notes are on the crystal's structure and ground state.", "r²SCAN puts the magnetic metals Cr, Fe and Co too low in energy beside many of their compounds, so one that has been made can seem unstable, most of all where that element is among its competing phases."], "structure": {"cell": {"a": 3.233, "b": 14.667, "c": 8.929}, "sites": [["Hf", "4c", 0, 0.2474, 0.25], ["Hf", "8f", 0, 0.1062, 0.5547], ["Co", "4c", 0, 0.0504, 0.25], ["B", "4c", 0, 0.4413, 0.25], ["B", "8f", 0, 0.2737, 0.5332], ["B", "8f", 0, 0.3685, 0.6514], ["B", "8f", 0, 0.4837, 0.5932]], "relaxed_in": "r²SCAN", "starting_structure": "a calculated one from the Alexandria database"}, "values": {"unscreened_plasma_energy_of_free_electrons_eV": 3.31, "least_unscreened_plasma_energy_over_polarisations_eV": 3.02, "polarisation_of_plasmon_and_onset": "along a", "lowest_plasmon_eV": 22.06, "interband_onset_eV": null, "reflectance_percent": {"450 nm": 44, "550 nm": 49, "633 nm": 50, "650 nm": 49}, "permittivity_at_633_nm": {"ε1": 4.8, "ε2": 19}, "interband_ε2": {"0.5 eV": 64, "0.75 eV": 40, "1 eV": 31, "1.25 eV": 24, "1.5 eV": 21, "2 eV": 19, "3 eV": 13, "5 eV": 9.5}, "colour_CIELAB": {"L*": 75, "a*": 0, "b*": 5, "C*": 5}, "sunlight_absorbed_by_an_opaque_piece_percent": 47, "daylight_through_a_10_nm_film_percent": 26, "width_of_hyperbolic_range_eV": 0.0, "absorption_of_a_small_sphere_in_water_um2_per_um3": {"400 to 700 nm": 14, "700 to 1350 nm": 5.9}, "mean_interband_ε2_from_800_to_2500_nm": 33}, "ground_state": {"method": "r²SCAN", "program": "dft", "energy_above_hull_meV_per_atom": 94, "magnetic_order": "none"}, "notes_on_the_results": {"notes": ["The free electrons' plasma energy is 3.31 eV (3.7 along a, 3.2 along b and 3.0 along c). The plasmon is given for light polarised along a, where the crystal conducts best. That polarisation's ε₁ first rises through zero at 0.69 eV, but with an ε₂ of 47 that is too damped to count as a plasmon. The lowest zero that is sharp, or has little loss, is the plasmon at 22.06 eV.", "For light polarised along a, the ε₂ of the transitions between bands is already over 1 at 0.3 eV, the lowest energy that is looked at, so no onset is given. A clear window, in which it stays under 1 just above the plasmon, is looked for only where the plasmon lies under 5 eV.", "At 633 nm, depending on the polarisation, it reflects 49% along a, 55% along b and 46% along c, a contrast of 9 points.", "The absorption of a small sphere of it in water has no strong, clear peak between 0.5 and 5 eV, but rises to 43 μm² per μm³ by 5 eV. The sphere's plasmon needs ε₁ near −3.5 and a small ε₂.", "From 6.42 eV to 8 eV, the highest that is looked at, ε₁ is negative for one polarisation and positive for another, and that is the widest of several such stretches. But to count as hyperbolic it has to be larger in size than ε₂ in both, and no such range is 0.05 eV wide. Within that stretch it comes nearest at 6.72 eV, where ε is −0.74 + 8.0i along a, 1.3 + 7.8i along b and 1.3 + 8.1i along c."]}, "run_times": {"this_property": ["r²SCAN single point with independent-particle optics (22 atoms, 270 k-points, 231 bands, k·p interpolation between the k-points): 98 s on 16 vCPUs (Intel Xeon)."]}}